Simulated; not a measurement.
{"fragment": "WOCl4", "formula": "WOCl4", "covered_by": "N(CH3)2*, 4 in the cell, or 3.2 a nm²", "face": "tetragonal WSi₂(112)", "about": "Part of a network of reactions for the thermal atomic layer deposition of WSi2 on itself. The slab was cut from the crystal at rev-vdW-DF2's lattice (a = 3.226, c = 7.858 Å), and is 8.4 Å thick, with its lowest 57% of atoms held and Si outermost. In rev-vdW-DF2 it had the lowest surface energy of 19 endings of 9 low-index faces that aren't polar, each in its smallest cell, at chemical potentials midway between those of the film's equilibria with its two neighbouring solids. In rev-vdW-DF2's tests of this slab with Cl, CO and an adatom, a finer k-mesh than the energies' moved an energy of adsorption by up to 0.005 eV (0.3%), a wider cell (where the site was the same) by 0.04 eV (2.4%), and more held layers by 0.09 eV (5.5%), where the percentages are of those energies' mean size. Its outer atoms shift off their symmetric places, in patterns that lie within 0.02 eV a cell of one another. The film is taken to be this form of the crystal, though it may grow in another, or be amorphous.", "method": "Plane-wave PAW DFT in our DFT code. rev-vdW-DF2 made the structures and vibrations, from starts that learned potentials proposed, and r²SCAN+rVV10, optB88-vdW and RPBE are single points on those structures. optB88-vdW is close kin to rev-vdW-DF2, so their agreement shows little. RPBE has no dispersion, so it binds large fragments too weakly, to the slab and to each other. A star marks what is adsorbed. Energies are electronic, with no zero-point energy unless they say so. PET-MAD ran with D3 dispersion. The slab is W24Si60, with its lowest 48 atoms held, in a cell of 1.24 nm² by 27.5 Å, with a dipole correction. Its k-mesh is 2×2 shifted for structures and 3×3 for energies, which are extrapolated from a Gaussian smearing of 0.2 eV. Each energy had a search for lower electronic states. rev-vdW-DF2's also tested for a magnet, and the other methods have spin only where it found one. In a bond or a structure the slab's atoms are marked (s) and the layer's (l), and z is from the slab's highest atom under the layer alone. Atoms count as bonded within 1.22 times the sum of their covalent radii plus 0.1 Å, and hollows of different stacking aren't told apart. Wavenumbers are with the slab held still, so by the reduced mass the stretch of a bond to one of its atoms is too low, by up to about half where that atom is much the lighter. The layer is held still too, so the stretch of a heavy atom's bond to one of its light atoms can be several times too low. The layer's copies are spectators, and whatever the equation names is added to them. Every structure has that same count, which stay whole on the slab but are arranged anew, and its energy is taken against the layer alone, as its own search arranged it, which needn't be the lowest way. What is added can squeeze the spectators into the rest of a small cell, which can cost more than on a wide face at this coverage. Only a metal atom that is added, bare or in a complex, may bond to spectators, and not if one of its ligands is their like. Any other bond to one counts as another species, and so as another step. Whether such a layer would form, or last at a process's temperature, isn't tested here.", "the_layer_alone_in_rev-vdW-DF2": {"copies_by_their_bonds": {"N to 1 Si": 4}}, "known_errors": ["Against 9 binding energies of H, O and small molecules on Ru, Rh and Ir, derived from measurements, the mean absolute error was 0.33 eV (29% of the mean size) in rev-vdW-DF2, 0.49 (43%) in r²SCAN+rVV10, 0.33 (29%) in optB88-vdW and 0.29 (25%) in RPBE. In rev-vdW-DF2, all of them were too strong. RPBE's error is mostly that of NH₃ and two alkanes, which it binds too weakly or not at all. In rev-vdW-DF2, 7 differences between them of over 0.2 eV (0.61 on average) were 25% off, and 100% had the right sign. So rev-vdW-DF2 missed our pass mark (0.2 eV and 25%, with differences under 50% off and 85% right in sign). Trends between faces are barely tested. No measured case had a halogen, a precursor or a large ligand, or was on Mo or a compound.", "In all 26 whole reactions that were checked against tabulated enthalpies (of metal halides, carbonyls and RuO₄), all four methods put the way from the gaseous precursor to the film too far uphill, by a mean 1.6 to 1.9 eV a molecule (47% to 57% of the mean size). Their spread doesn't show this error, and how it's shared among the steps is unknown.", "That check is of clean faces. Among spectators only two values were checked, water's binding among O on Ru and CO's barrier to burning among O on Rh (with 0.44 of a layer, against the measured 0.5), and the mean absolute error was 0.18 eV (20% of the mean size) in rev-vdW-DF2, 0.33 (37%) in r²SCAN+rVV10, 0.18 (21%) in optB88-vdW and 0.27 (30%) in RPBE. These are too few for a pass.", "A lower arrangement may exist. A fragment that is no step's reactant has seldom had such a start.", "Of 161 random states and tops on covered faces, a search twice as long from another seed found one lower by over 0.1 eV for 29 (18%), by 1.12 eV at most, and only a higher one for 25. It found one for 1 of the 2 that had none.", "In 14 random cases with no spin in the narrower cells, VASP's r²SCAN+rVV10 gave the saddles' heights over their two ends within 0.008 eV of this program's on average (1.0% of their mean size), and 0.04 eV at worst."], "search": "The learned potential PET-MAD relaxed 56 starts, and then 32 changes to the lowest. The starts brought the free molecule down onto the layer or into a hole in it, or took its poses from the clean face, so a lower form may lie behind a barrier. One more had DFT's state on the clean face, held while the spectators settled. Another learned potential relaxed the lowest again. DFT relaxed 7 of the proposed structures.", "reaction": "WOCl4(g) → WOCl4*", "its_energy_eV": {"covered": {"rev-vdW-DF2": -2.2, "r²SCAN+rVV10": -2.44, "optB88-vdW": -2.38, "RPBE": 0.28, "range": "2.72 eV, 149% of their mean size (0.24 eV without RPBE)", "signs": "differ, but only by RPBE's"}, "clean": {"rev-vdW-DF2": -2.32, "r²SCAN+rVV10": -2.55, "optB88-vdW": -2.41, "RPBE": -0.83}}, "rise_from_the_clean_face_eV": {"rev-vdW-DF2": 0.13, "r²SCAN+rVV10": 0.11, "optB88-vdW": 0.03, "RPBE": 1.11, "range": "1.08 eV, 313% of their mean size (0.10 eV without RPBE)", "signs": "too near zero to tell"}, "in_rev-vdW-DF2": {"bonded": "W to 1 Si and 1 W; Cl to 1 Si; O to 1 Si", "bonded_on_the_clean_face": "W to 1 Si and 1 W; Cl to 1 Si; O to 1 Si", "bonds_to_the_slab_Å": {"W1–Si(s)": [2.53], "W1–W(s)": [3.38], "Cl2–Si(s)": [2.22], "O6–Si(s)": [1.78]}, "own_bonds_Å": {"W1–Cl2": 2.72, "W1–Cl3": 2.36, "W1–Cl4": 2.33, "W1–Cl5": 2.36, "W1–O6": 1.82}, "bader_charge_e": -1.62, "bader_charges_e": {"W1": 1.85, "Cl2": -0.67, "Cl3": -0.52, "Cl4": -0.54, "Cl5": -0.52, "O6": -1.21}, "work_function_eV": {"the_layer_alone": 3.76, "with_it": 4.79}, "to_the_nearest_spectators_Å": ["Cl4–H(l) 2.78", "Cl2–H(l) 2.84", "Cl2–H(l) 2.85"], "structure_Å": "W1 0.00 0.00 1.88; Cl2 1.18 2.45 2.02; Cl3 -0.65 -2.18 2.52; Cl4 -1.94 1.25 2.22; Cl5 0.52 0.18 4.17; O6 1.63 -0.42 1.18; W(s) 0.01 1.01 -1.35; Si(s) -1.35 -0.81 -0.11; Si(s) 1.67 2.59 -0.14; Si(s) 2.30 0.01 -0.41; H(l) -2.55 3.95 1.92; H(l) 3.29 4.34 1.79; H(l) 3.83 1.41 1.90"}, "doubts": ["Some of these results are doubtful; see the notes after them."], "notes_on_the_results": {"doubts": ["In rev-vdW-DF2 1 of 5 starts of WOCl4* on the clean face didn't stay as they were. The lowest of those became WOCl2* + 2 Cl*, 1.57 eV below the given state, which may be short-lived."]}, "run_times": ["a search for a fragment's layers with the learned potential PET-MAD (165 atoms): 5,395 s on 16 vCPUs (AMD EPYC).", "anneals by molecular dynamics, and relaxations with a learned potential, and not DFT (120 atoms): 59 s on one shared H100.", "relaxations with a learned potential, and not DFT, 2 runs (120 to 126 atoms): 2 to 3 s each on one shared H100.", "rev-vdW-DF2 relaxation of a slab in our DFT code, 12 runs (120 to 126 atoms): 262 to 889 s each on 16 vCPUs (AMD EPYC, Intel Xeon).", "rev-vdW-DF2 single point on a slab in our DFT code, with a search for lower electronic states, 4 runs (120 to 126 atoms): 23 to 492 s each on 16 vCPUs (AMD EPYC, Intel Xeon).", "a search for a fragment's poses with the learned potential PET-MAD (90 atoms): 871 s on 16 vCPUs (AMD EPYC).", "a search for a fragment's poses among spectators with the learned potential PET-MAD (126 atoms): 629 s on 16 vCPUs (AMD EPYC).", "a search for spectators' places around a held fragment with the learned potential PET-MAD (126 atoms): 228 s on 16 vCPUs (AMD EPYC).", "r²SCAN+rVV10 single point on a slab in our DFT code, with a search for lower electronic states, 2 runs (120 to 126 atoms): 198 to 355 s each on 16 vCPUs (AMD EPYC, Intel Xeon).", "optB88-vdW single point on a slab in our DFT code, with a search for lower electronic states, 2 runs (120 to 126 atoms): 53 to 110 s each on 16 vCPUs (AMD EPYC, Intel Xeon).", "RPBE single point on a slab in our DFT code, with a search for lower electronic states, 2 runs (120 to 126 atoms): 38 to 39 s each on 16 vCPUs (AMD EPYC).", "rev-vdW-DF2 force constants of an adsorbate by finite differences in our DFT code (126 atoms): 656 s on 16 vCPUs (AMD EPYC)."]}